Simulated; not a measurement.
{"formula": "RbTmS2", "space_group": "R-3m", "property": "electronic permittivity and Born charges", "method": {"name": "HSE06 perturbation theory, with the ions held, on the structure from r²SCAN+rVV10", "program": "our DFT code", "known_error": "In our tests of HSE06 on 19 crystals without moments, the electronic permittivity was typically 2% from the measured one, and at worst 35% too low, but no tested crystal had 4f in the core."}, "notes": ["The indices and the reflectance, at normal incidence, hold well below the gap and above the vibrations, and the polarisability is by Clausius and Mossotti's relation. A single permittivity is a mean over directions, and the single index and the reflectance follow from the mean electronic permittivity. The principal indices are listed lowest first, and the birefringence is their spread.", "Tensors have x along a and y in the plane of a and b, and a Born tensor is that of the atom at its site's listed position, with a row for each direction of the field.", "The structure's stability wasn't tested in HSE06.", "The remaining notes are on the crystal's structure and ground state.", "Tm is calculated as trivalent, with its 4f electrons held in the core, so their moment and levels are left out. Its PAW file is pslibrary's, regenerated with an added f projector that was set by agreement with VASP.", "Tm's empty 4f level may really lie below the conduction band, and narrow the gap.", "The gap in r²SCAN+rVV10 is usually too narrow, unless a real 4f level lies inside it."], "values": {"electronic_permittivity": 4.35, "refractive_index": 2.09, "principal_refractive_indices": [1.967, 2.144, 2.144], "birefringence": 0.176, "reflectance_below_the_gap": 0.124, "electronic_polarisability_Å3_per_formula_unit": 13.1, "electronic_permittivity_tensor": [[4.59, 0, 0], [0, 4.59, 0], [0, 0, 3.87]], "born_charges_e": [{"site": "Rb", "mean": 1.3, "tensor": [[1.03, 0, 0], [0, 1.03, 0], [0, 0, 1.85]]}, {"site": "Tm", "mean": 3.39, "tensor": [[4.12, 0, 0], [0, 4.12, 0], [0, 0, 1.93]]}, {"site": "S", "mean": -2.35, "tensor": [[-2.58, 0, 0], [0, -2.58, 0], [0, 0, -1.89]]}]}, "structure": {"cell": {"a": 3.978, "c": 22.794}, "sites": [["Rb", "3a", 0, 0, 0], ["Tm", "3b", 0, 0, 0.5], ["S", "6c", 0, 0, 0.2304]], "relaxed_in": "r²SCAN+rVV10", "starting_structure": "a measured one from the Crystallography Open Database"}, "ground_state": {"method": "r²SCAN+rVV10", "program": "our DFT code", "energy_above_hull_meV_per_atom": 0, "magnetic_order_without_4f_moments": "none"}, "run_times": {"this_property": ["Our DFT code, HSE06 single point (4 atoms, 32 k-points): 12 s on 16 vCPUs (AMD EPYC).", "Our DFT code, HSE06 DFPT permittivity and Born charges with their ground state (4 atoms, 32 k-points, 256-point k-mesh for the field's response in a reduced basis, 400-point k-mesh for the sum of the electric susceptibility, 3×3×3 k-mesh for the exact exchange in that response): 4.1 min on 32 vCPUs (AMD EPYC).", "Together these used 2.2 vCPU-hours."]}}